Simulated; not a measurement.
{"formula": "Sr2Pd7", "space_group": "R-3m", "property": "magnetic ground state among collinear orders", "method": {"name": "r²SCAN", "program": "dft", "known_error": "On metals with no moment on V to Ni or in an f shell in our tests, it told rightly whether a magnet has a net moment or is an antiferromagnet in 4 of 7, gave moments to 7 of 18 that have no magnetic order, and made weak magnets' moments several times too large. Its competing phases and elements may have used any of our builds. Put on one zero, their energies agreed within 0.13 meV per atom in nine of ten, but about one magnetic run in fifty ended in another state."}, "notes": ["The moments are spins alone, and a site's is that within a sphere whose radius is about 0.4 of its atom's shortest bond.", "A label such as Pd2 counts that element's sites, in the structure's order.", "The polarisation is averaged over about 0.1 eV."], "caution": "Some of these results are doubtful; see the notes after them.", "structure": {"cell": {"a": 5.458, "c": 39.958}, "sites": [["Sr", "6c", 0, 0, 0.3523], ["Sr", "6c", 0, 0, 0.4493], ["Pd", "3a", 0, 0, 0], ["Pd", "6c", 0, 0, 0.1118], ["Pd", "6c", 0, 0, 0.222], ["Pd", "9d", 0.5, 0, 0.5], ["Pd", "18h", 0.1659, 0.8341, 0.7229]], "relaxed_in": "r²SCAN", "starting_structure": "a calculated one from the Alexandria database"}, "values": {"magnetic_order": "ferromagnetic", "kind_of_order_is_decided_in_this_method": false, "net_moment_μB_per_formula_unit": 0.42, "magnetisation_T": 0.028, "site_moments_μB": {"Pd2": 0.12, "Pd3": 0.05, "Pd4": 0.12, "Pd5": 0.03}, "spin_polarisation_at_fermi_level_percent": 11, "list_of_orders": [{"order": "parallel spins", "energy_meV_per_magnetic_atom": 0}, {"order": "no moments", "energy_meV_per_magnetic_atom": 1.7}]}, "ground_state": {"method": "r²SCAN", "program": "dft", "energy_above_hull_meV_per_atom": 0}, "notes_on_the_results": {"notes": ["By their coarse meshes of k-points, the list's energies can be several meV off.", "The magnetic order is undecided, since the lowest states are too close to rank with confidence. One of them has no moments, and the values are for another. DFT often gives a metal weak moments that the real one lacks, so this one's may not be real.", "This is the lowest state found from 11 collinear starts. The list's distances and energies, per magnetic atom, are from rougher runs with fewer k-points, on the structure relaxed from parallel spins. With the full k-points, and relaxed only where that promised a gain, the best other state lies 1.7 meV per magnetic atom higher. The atoms that count as magnetic here are 36% of the Pd."]}}